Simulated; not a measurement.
{"step": "MoO(PhMe)* → Mo(PhMe)* + O*", "abbreviations": {"PhMe": "toluene, C7H8"}, "face": "Mo(110)", "about": "Part of a network of reactions for the thermal atomic layer deposition of Mo on itself. The slab was cut from the crystal at rev-vdW-DF2's lattice (a = 3.149 Å), and is 6.7 Å thick, with its lowest 50% of atoms held. In rev-vdW-DF2's tests of this slab with Cl, CO and an adatom, a finer k-mesh than the energies' moved an energy of adsorption by up to 0.03 eV (1.5%), a wider cell (where the site was the same) by 0.02 eV (0.8%), and more held layers by 0.02 eV (0.9%), where the percentages are of those energies' mean size. ", "method": "Plane-wave PAW DFT in our DFT code. rev-vdW-DF2 made the structures and vibrations, from starts that learned potentials proposed, and r²SCAN+rVV10, optB88-vdW and RPBE are single points on those structures. optB88-vdW is close kin to rev-vdW-DF2, so their agreement shows little, and RPBE has no dispersion, so it binds large fragments too weakly. A star marks what is adsorbed. Each fragment is alone in its cell on a clean face, where a film that grows is crowded and rough. Energies are electronic, with no zero-point energy unless they say so. The slab is Mo64, with its lowest 32 atoms held, in a cell of 1.12 nm² by 25 Å, with a dipole correction. Its k-mesh is 2×2 shifted for structures and 3×3 for energies, which are extrapolated from a Gaussian smearing of 0.2 eV. Each energy had a search for lower electronic states. rev-vdW-DF2's also tested for a magnet, and the other methods have spin only where it found one. Wavenumbers are with the slab held still, so by the reduced mass the stretch of a bond to one of its atoms is too low, by up to about half where that atom is much the lighter. Reactants and products are each at their lowest found, and apart, from runs that aren't among those timed here. Atoms count as bonded within 1.22 times the sum of their covalent radii plus 0.1 Å, and hollows of different stacking aren't told apart.", "search": "The learned potential PET-MAD began 18 scans and 40 guesses with the bonds half made, and refined the lowest, which it also tried at 24 other places. Another learned potential climbed from 32 copies of the lowest tops. DFT tried 4 of the lowest paths, and a lower one may exist. Moves between sites and conformers are taken to be faster than the step. One calculator jumped between all these structures, which is the likely cause of any warning on its trajectory's energy.", "known_errors": ["Against 15 barriers of small molecules on Ru, Rh, Ir and NiAl, derived from measurements (three are those of functionals that match molecular beams, one of them RPBE), the mean absolute error was 0.41 eV (46% of the mean size) in rev-vdW-DF2, 0.50 (55%) in r²SCAN+rVV10, 0.35 (39%) in optB88-vdW and 0.16 (18%) in RPBE. On average rev-vdW-DF2 put the 7 from the gas 0.56 eV (77%) too low, the 5 splittings on the surface 0.29 eV (31%) too low and the 3 recombinations 0.28 eV (22%) too high. In rev-vdW-DF2, 29 differences between them of over 0.2 eV (0.87 on average) were 58% off, and 86% had the right sign. So rev-vdW-DF2 missed our pass mark (0.2 eV and 25%, with differences under 50% off and 85% right in sign). RPBE met it. Trends between faces are barely tested. No measured case had a halogen, a precursor or a large ligand, or was on Mo or a silicide.", "In all 26 whole reactions that were checked against tabulated enthalpies (of metal halides, carbonyls and RuO₄), all four methods put the way from the gaseous precursor to the film too far uphill, by a mean 1.6 to 1.9 eV a molecule (47% to 57% of the mean size). Their spread doesn't show this error, and how it's shared among the steps is unknown.", "A random 162 steps were searched again on PET-MAD alone, about three times as hard and from another seed. In rev-vdW-DF2 its top was over 0.1 eV lower (about 14% of a typical barrier) in 24, and that much higher in 11. Only 10 of the lower ones were converged saddles that lead to the products, and those were at most 0.5 eV lower.", "As a test of the program alone, VASP made r²SCAN+rVV10 single points on the same structures for 1099 steps of smaller fragments without spin. Its barriers differed from our DFT code's by a mean 0.004 eV (0.6% of their mean size), and by at most 0.03."], "outcome": "The top is a saddle that was converged on DFT's forces, with a negative curvature along its mode. DFT relaxations from its two sides gave the structures before and after it. Those could stop at 0.05 eV/Å, so either may be a shelf and no true minimum.", "top_above_the_reactants_eV": {"rev-vdW-DF2": 0.78, "r²SCAN+rVV10": 0.85, "optB88-vdW": 0.74, "RPBE": 0.62, "range": "0.23 eV, 31% of their mean size (0.11 eV without RPBE)"}, "reaction_energy_eV": {"rev-vdW-DF2": -0.13, "r²SCAN+rVV10": -0.12, "optB88-vdW": -0.16, "RPBE": -0.15, "range": "0.04 eV, 29% of their mean size (0.04 eV without RPBE)", "signs": "agree"}, "rates": {"about": "By transition-state theory, at kT/h over the highest in free energy of the top and the two sides, with no tunnelling, diffusion or count of equivalent paths. Where two fragments meet, a constant is per site, and is to be multiplied by both coverages. The adsorbate's atoms vibrate harmonically on a rigid slab, with imaginary modes and those under 50 cm⁻¹ raised to that, which understates the entropy of what is loosely bound.", "°C": [200, 300, 400], "forward": {"rev-vdW-DF2_zero_point_change_to_the_top_eV": -0.01, "rev-vdW-DF2_prefactor_over_the_top_at_300_°C_per_s": "7.2e+12", "log10_rate_constant_per_s": {"rev-vdW-DF2": [4.5, 6.0, 7.1], "r²SCAN+rVV10": [3.9, 5.5, 6.6], "optB88-vdW": [5.0, 6.4, 7.4], "RPBE": [6.3, 7.5, 8.3], "range": [2.4, 2.0, 1.7], "range_without_RPBE": [1.1, 0.9, 0.8]}}, "backward": {"rev-vdW-DF2_zero_point_change_to_the_top_eV": 0.0, "rev-vdW-DF2_prefactor_over_the_top_at_300_°C_per_s": "6.0e+12", "log10_rate_constant_per_s": {"rev-vdW-DF2": [3.0, 4.7, 5.9], "r²SCAN+rVV10": [2.5, 4.3, 5.6], "optB88-vdW": [3.2, 4.9, 6.1], "RPBE": [4.6, 6.1, 7.1], "range": [2.1, 1.8, 1.5], "range_without_RPBE": [0.7, 0.6, 0.5]}}}, "in_rev-vdW-DF2": {"apart": {"MoO(PhMe)*": "Mo to 4 Mo; C to 1 Mo (×3); C to 2 Mo (×2); C to 3 Mo; O to 3 Mo", "Mo(PhMe)*": "Mo to 4 Mo; C to 1 Mo (×4); C to 2 Mo (×2)", "O*": "O to 3 Mo"}, "along_the_path": {"before": {"eV_against_the_top_on_the_structures_mesh": -0.3, "parting_Mo1–O17_Å": 2.3, "bonded": "Mo to 4 Mo; C to 1 Mo (×3); C to 2 Mo (×2); H to 1 Mo; O to 3 Mo"}, "top": {"eV_against_the_top_on_the_structures_mesh": 0.0, "parting_Mo1–O17_Å": 3.23, "bonded": "Mo to 4 Mo; C to 1 Mo (×3); C to 2 Mo; H to 1 Mo; O to 3 Mo"}, "after": {"eV_against_the_top_on_the_structures_mesh": -0.15, "parting_Mo1–O17_Å": 3.63, "bonded": "Mo to 4 Mo; C to 1 Mo (×2); C to 2 Mo (×2); O to 3 Mo"}}, "at_the_top": {"bonds_to_the_slab_Å": {"Mo1–Mo(s)": [2.42, 2.48, 2.67, 2.95], "C9–Mo(s)": [2.4], "C11–Mo(s)": [2.2], "C13–Mo(s)": [2.35, 2.54], "H14–Mo(s)": [2.09], "C15–Mo(s)": [2.41], "O17–Mo(s)": [2.02, 2.04, 2.08]}, "own_bonds_Å": {"Mo1–C2": 2.58, "C2–H3": 1.15, "Mo1–C6": 2.23, "C2–C6": 1.5, "Mo1–C7": 2.41, "C6–C7": 1.42, "C7–C9": 1.47, "C9–C11": 1.45, "C11–C13": 1.47, "C6–C15": 1.45, "C13–C15": 1.45}, "bader_charge_e": -1.82, "bader_charges_e": {"Mo1": 0.28, "C2": -0.03, "C6": -0.13, "C7": -0.15, "C9": -0.2, "C11": -0.2, "C13": -0.29, "C15": -0.17, "O17": -1.09}, "work_function_eV": {"clean": 4.84, "with_it": 3.69}, "d_band_centre_of_the_bonded_atoms_when_clean_eV": -0.21, "largest_move_of_a_slab_atom_Å": 0.2, "wavenumbers_cm-1": "35 71 105 117 150 165 191 216 227 250 323 333 337 349 373 476 488 540 547 599 706 716 733 767 831 889 907 927 973 998 1006 1084 1118 1151 1220 1255 1290 1309 1348 1385 1392 1426 1456 2493 2562 2972 2978 3019 3030 3041 3058", "structure_Å": "Mo1 0.00 0.00 1.86; C2 -0.73 0.68 4.24; H3 0.25 1.04 3.77; H4 -1.09 1.59 4.75; H5 -0.46 -0.08 4.98; C6 -1.74 0.19 3.24; C7 -1.83 -1.18 2.89; H8 -1.23 -1.91 3.46; C9 -3.05 -1.72 2.27; H10 -3.28 -2.75 2.56; C11 -4.18 -0.81 2.14; H12 -5.14 -1.04 2.61; C13 -3.81 0.61 1.94; H14 -4.69 1.32 2.07; C15 -2.60 1.13 2.55; H16 -2.60 2.17 2.88; O17 3.15 -0.40 1.29; Mo(s) 1.63 -1.29 0.17; Mo(s) 0.62 1.40 -0.01; Mo(s) -1.14 -1.33 0.11; Mo(s) -2.08 1.27 0.20; Mo(s) -3.85 -1.33 0.03; Mo(s) -4.87 1.38 -0.02; Mo(s) 4.39 -1.36 0.01; Mo(s) 3.36 1.25 0.11"}}, "doubts": ["Some of these results are doubtful; see the notes after them."], "notes_on_the_results": {"doubts": ["MoO(PhMe)* has a ring that lies on the slab, and holds its Mo by only one carbon, so it's well on the way to splitting.", "Mo(PhMe)* has a ring that lies on the slab, and holds its Mo by only one carbon, so it's well on the way to splitting.", "On a rigid slab the saddle has no imaginary mode, so its lowest one is left out of the rates."]}, "run_times": ["a search for a fragment's poses with the learned potential PET-MAD (81 atoms): 932 s on 16 vCPUs (AMD EPYC).", "a search for a step's saddles with the learned potential PET-MAD (81 atoms): 691 s on 16 vCPUs (Intel Xeon).", "rev-vdW-DF2 search for a saddle and its ends in our DFT code, with the learned potential PET-MAD choosing the steps, 2 runs (81 atoms): 1,585 to 11,066 s each on 16 vCPUs (Intel Xeon).", "rev-vdW-DF2 relaxation of a slab in our DFT code (64 atoms): 29 s on 16 vCPUs (AMD EPYC).", "rev-vdW-DF2 single point on a slab in our DFT code, with a search for lower electronic states, 3 runs (64 to 81 atoms): 20 to 459 s each on 16 vCPUs (AMD EPYC, Intel Xeon).", "r²SCAN+rVV10 single point on a slab in our DFT code, with a search for lower electronic states, 2 runs (64 to 81 atoms): 148 to 166 s each on 16 vCPUs (AMD EPYC).", "optB88-vdW single point on a slab in our DFT code, with a search for lower electronic states, 2 runs (64 to 81 atoms): 41 to 66 s each on 16 vCPUs (AMD EPYC).", "RPBE single point on a slab in our DFT code, with a search for lower electronic states, 2 runs (64 to 81 atoms): 45 to 212 s each on 16 vCPUs (AMD EPYC, Intel Xeon).", "searches for saddles and their ends with a learned potential, and not DFT (81 atoms): 24 s on one shared H100.", "rev-vdW-DF2 force constants of an adsorbate by finite differences in our DFT code, 3 runs (81 atoms): 495 to 1,350 s each on 16 vCPUs (AMD EPYC, Intel Xeon)."]}